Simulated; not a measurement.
{"material": "amorphous Al₂O₃", "defect": "interstitial Na", "method": "These results are calculated by density functional theory, in the hybrid HSE06 unless a key names another functional. The film is modelled by 6 periodic cells, with no surface, which were chosen from 8 for a low energy and a wide gap. First the learned potential PET-MAD-S 1.6 quenched them from the melt at about 60 K/ps, with springs to keep hot anions from pairing. r²SCAN then aged each by keeping whichever of over 100 local disturbances lowered it, and r²SCAN+rVV10 relaxed it to zero stress. Plain r²SCAN then relaxed its atoms once more. Each site is a random hollow of a cell. The film only relaxes about the defect, and isn't melted or annealed with it, so an impurity that was there during growth may be bonded otherwise. The search can move the defect by a bond or more, and to another place at each charge. Our plane-wave PAW DFT code relaxed each charge at fixed volume and spin, first in r²SCAN (500 eV) from distorted starts and from the neighbouring charges' structures, and then in HSE06 (450 eV) from the best of those, at the k-point (¼, ¼, ¼), with Γ too for the band edges. Spin–orbit coupling and zero-point motion are left out. Charged cells have Kumagai and Oba's correction, and vertical levels that of Gake et al., both in our own code, with the film's dielectric constants from perturbation theory in r²SCAN, at Γ in one to three of its cells.", "known_error": "In our tests, mostly on vacancies, H and main-group guests in oxides and nitrides, a site's thermodynamic level in HSE06 moved by 0.05 eV in VASP at the same structures (root mean square), by 0.2 in a cell four times as large, and by 0.2 with 60% more starts, which moved a mean of six sites by 0.1. Most hardly moved, and a few by 1 eV or more. Those starts moved HSE06's vertical levels by 0.4 eV, and formation energies in both HSE06 and r²SCAN by 0.2, apart from two sites in Si₃N₄. Where we compared them, HSE06's gaps of such cells lay from about 1.5 eV under measured ones (SiO₂ and AlN) to about 1 over (Nb₂O₅), so whether a level near an edge is in a real film's gap isn't settled.", "check_against_measurements": "In HSE06, eleven vertical levels in amorphous oxides were 0.9 eV from measured absorption, photoemission and detrapping energies (root mean square), which misses our bar of 0.6, though an absorption also has the attraction that these leave out. The error in a change was 1.2 eV, against 2.1 for predicting none. HSE06's thermodynamic levels in two silicate glasses failed against redox potentials in melts: under 80% of pairs were in order, and changes were worse than predicting none. A melt compensates each charge and these cells don't, and the errors follow the defect's charge, by about 1 eV for each unit.", "definitions": "A level is the Fermi level at which two relaxed charges are equal in energy, whatever barrier lies between them. A vertical level keeps the atoms of its first charge, and has no attraction between electron and hole. Each method's edges are its own highest filled and lowest empty levels of the same cell with nothing added. They can be tail states, and they and the film's own traps can lie on the miscoordinated atoms that a fast quench leaves. U is the level at which a charge gains an electron less that at which it loses one. It is given only at sites where every carrier is on or beside the defect, and the spin on the Na changes in both steps with no bond between anions made or broken, so its mean needn't be the difference of the mean levels. A carrier counts as spread if under about half of it lies in a sphere of 15 atoms' volume. So small a cell can't hold a shallow, hydrogen-like state. A state with no unpaired electron is spin-restricted. Each method has its own state of each charge, which is the lowest that it found, except that one with a spread carrier has to be 0.7 eV lower to count, and one with a carrier trapped elsewhere 0.5 eV. Charges that weren't tried can be lower, as the film itself can trap further carriers. A bond is any contact within 0.45 Å of the covalent radii's sum that no third atom bridges at over 80°. Formation energies have the Fermi level at the method's own valence edge, and exchange atoms with bcc Na. They leave out what the glass itself gained, where undoing the defect shows a gain. If the Na held all the change, its formal valence would be the charge. An atom's spin or share is that in its Voronoi cell.", "charges_tried": ["+1", "0"], "site": "6 of 6", "place_angstrom": [5.79, 0.63, 0.48], "the_host_cells_atoms_by_number_of_bonds_in_r2scan": {"Al": {"4": 23, "5": 18, "6": 3}, "O": {"2": 2, "3": 60, "4": 4}}, "structure_before_relaxing_made_from_the_r2scan_host": {"lattice_angstrom": [[10.379, -0.126, -0.168], [-0.122, 10.994, 0.298], [-0.164, 0.294, 10.325]], "positions_angstrom": {"Al1": [9.37, 5.5, 9.98], "Al2": [4.65, 4.14, 8.92], "Al3": [6.24, 9.67, 0.53], "Al4": [5.31, 1.0, 8.33], "Al5": [2.15, 4.43, 6.67], "Al6": [9.16, 10.41, 7.39], "Al7": [10.15, 7.38, 1.06], "Al8": [6.72, 7.25, 6.27], "Al9": [5.57, 5.66, 3.26], "Al10": [0.75, 8.6, 6.04], "Al11": [1.83, 10.7, 7.97], "Al12": [3.55, 9.36, 9.43], "Al13": [1.16, 7.33, 8.89], "Al14": [2.05, 1.73, 5.33], "Al15": [7.47, 1.43, 6.8], "Al16": [10.28, 11.08, 3.56], "Al17": [8.65, 8.2, 3.78], "Al18": [3.04, 5.98, 4.01], "Al19": [3.95, 3.55, 1.84], "Al20": [4.0, 6.62, 7.93], "Al21": [2.92, 0.42, 2.65], "Al22": [7.67, 2.97, 0.29], "Al23": [0.22, 1.63, 0.87], "Al24": [8.01, 4.48, 5.14], "Al25": [8.55, 0.62, 9.44], "Al26": [1.61, 8.7, 3.57], "Al27": [1.1, 4.72, 2.21], "Al28": [7.91, 8.29, 9.04], "Al29": [9.87, 2.8, 3.22], "Al30": [7.86, 5.78, 2.03], "Al31": [0.35, 6.05, 4.68], "Al32": [4.38, 8.55, 2.34], "Al33": [7.7, 0.39, 2.15], "Al34": [0.78, 10.07, 10.88], "Al35": [10.03, 5.36, 7.37], "Al36": [4.69, 3.72, 5.64], "Al37": [6.99, 10.04, 4.84], "Al38": [2.98, 2.4, 10.17], "Al39": [3.97, 9.02, 6.15], "Al40": [5.11, 0.81, 4.88], "Al41": [5.52, 6.89, 0.17], "Al42": [7.06, 4.31, 7.69], "Al43": [6.58, 2.65, 3.2], "Al44": [0.52, 2.28, 8.1], "O45": [4.55, 5.19, 4.71], "O46": [7.18, 8.22, 4.81], "O47": [6.41, 8.48, 9.95], "O48": [0.77, 9.97, 4.61], "O49": [6.97, 5.53, 6.29], "O50": [1.69, 1.3, 7.05], "O51": [0.57, 3.09, 1.83], "O52": [8.92, 2.34, 10.09], "O53": [8.6, 4.95, 8.4], "O54": [5.81, 9.51, 2.21], "O55": [10.44, 4.52, 3.46], "O56": [5.61, 1.06, 6.58], "O57": [8.2, 3.13, 3.87], "O58": [7.76, 3.13, 6.46], "O59": [5.17, 9.98, 5.28], "O60": [2.89, 7.78, 8.69], "O61": [2.81, 4.63, 2.67], "O62": [3.76, 3.77, 0.11], "O63": [8.71, 7.18, 10.12], "O64": [7.9, 10.87, 6.22], "O65": [0.64, 3.85, 7.33], "O66": [8.39, 4.48, 0.94], "O67": [7.63, 10.67, 0.83], "O68": [3.2, 5.08, 7.87], "O69": [5.5, 3.97, 2.48], "O70": [1.29, 2.3, 9.73], "O71": [0.74, 8.18, -0.24], "O72": [4.92, 7.58, 6.72], "O73": [1.93, 5.6, 5.42], "O74": [5.42, 2.56, 4.56], "O75": [4.33, 7.06, 3.25], "O76": [9.32, 1.2, 2.35], "O77": [6.41, 3.8, 9.38], "O78": [3.05, 9.62, 2.83], "O79": [6.94, 1.99, 1.59], "O80": [3.31, 0.85, 4.36], "O81": [7.06, 1.18, 8.53], "O82": [4.19, 8.06, 0.6], "O83": [9.46, 1.14, 7.66], "O84": [2.98, 3.16, 5.77], "O85": [8.5, 10.0, 3.59], "O86": [2.47, 8.45, 5.41], "O87": [6.21, 6.28, 1.62], "O88": [0.34, 5.85, 1.19], "O89": [2.14, 10.47, 9.74], "O90": [10.05, 7.63, 4.68], "O91": [1.61, 6.89, 3.4], "O92": [10.93, 8.78, 1.91], "O93": [3.58, 1.74, 1.61], "O94": [5.32, 3.91, 7.24], "O95": [10.02, 11.2, 10.48], "O96": [4.12, 2.17, 8.88], "O97": [3.39, 10.0, 7.56], "O98": [0.5, 5.73, 9.14], "O99": [4.87, 10.58, 9.69], "O100": [1.16, 11.48, 2.37], "O101": [6.63, 0.63, 3.67], "O102": [5.1, 6.08, 9.18], "O103": [7.79, 7.94, 7.4], "O104": [0.53, 7.24, 7.24], "O105": [0.4, 9.88, 7.29], "O106": [7.31, 5.49, 3.72], "O107": [0.53, 1.77, 4.43], "O108": [8.49, 9.93, 8.92], "O109": [8.81, 7.24, 2.33], "O110": [9.52, 5.26, 5.68], "Na111": [5.79, 0.63, 0.48]}}, "gap_in_hse06_ev": 5.28, "gap_in_r2scan_ev": 4.16, "levels": [{"charges": "+1/0", "above_valence_edge_in_hse06_ev": 4.88, "below_conduction_edge_in_hse06_ev": 0.4, "above_valence_edge_in_r2scan_ev": 3.96, "notes_on_hse06": ["Here a carrier lies mainly on the film's atoms beyond the defect's first neighbours at charge 0, in a trap that the film has anyway or that the defect made."]}], "states_in_hse06": [{"charge": "+1", "unpaired_electrons": 0, "lowest_of_the_charges_tried_at_fermi_levels": "below 4.88 eV", "formation_energy_in_r2scan_ev": -2.58, "correction_included_in_hse06_ev": 0.36, "bonds_of_the_added_Na": "O at 2.15, O at 2.21, O at 2.35, O at 2.45, O at 2.58, O at 2.68 Å", "unpaired_electrons_tried_in_either_method": [0], "starts": {"HSE06": 1, "r²SCAN": 7}, "largest_force_ev_per_angstrom": 0.019, "relaxed_positions_of_atoms_that_moved_over_0.15_angstrom": {"Al3": [6.31, 9.54, 0.5], "O96": [4.15, 2.05, 8.99], "Na111": [5.41, 0.92, 0.69]}}, {"charge": "0", "unpaired_electrons": 1, "carriers": "some trapped elsewhere in the film", "lowest_of_the_charges_tried_at_fermi_levels": "above 4.88 eV", "formation_energy_in_r2scan_ev": 1.38, "bonds_of_the_added_Na": "O at 2.18, O at 2.28, O at 2.40, O at 2.50, O at 2.65 Å", "atoms_with_most_spin": [{"atom": "Al21", "spin": 0.38, "from_the_added_atom_angstrom": 2.9, "bonds": "O at 1.81, O at 1.87, O at 1.89, O at 1.92 Å"}, {"atom": "Na111", "spin": 0.12}], "unpaired_electrons_tried_in_either_method": [1], "starts": {"HSE06": 2, "r²SCAN": 14}, "largest_force_ev_per_angstrom": 0.034, "relaxed_positions_of_atoms_that_moved_over_0.15_angstrom": {"Al16": [10.46, 11.11, 3.51], "Al21": [3.11, 0.36, 2.58], "Al34": [0.83, 10.15, 11.03], "Al38": [2.88, 2.54, 10.1], "O78": [2.98, 9.46, 2.84], "O93": [3.43, 1.93, 1.52], "O100": [1.28, 11.4, 2.29], "Na111": [5.34, 0.94, 0.77]}}]}